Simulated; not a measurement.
{"formula": "HgMn5Cl12", "space_group": "C2/m", "property": "Bader charges", "method": {"name": "r²SCAN+U+rVV10 (U = 1.7 eV on Mn), with Bader's analysis of the density", "program": "our DFT code", "known_error": "In our tests on over 100 crystals, our DFT code's and VASP's mean charges of an element differed by 0.01 e in the median, and by about 0.3 e at most, in perchlorates, where our DFT code's match a calculation with all the electrons."}, "notes": ["Sites are numbered by element in the order of the structure's list, and are given only where an element's atoms differ by 0.05 e or more.", "A Bader charge is not an oxidation state: in a salt it's usually smaller, and in an alloy it also counts how the atoms share the space.", "Our own script averages the atoms' charges, and gives any maximum of the density on a bond between two like atoms of a non-metal or metalloid to those atoms.", "The values leave out spin–orbit coupling.", "The remaining notes are on the crystal's structure and ground state.", "In our tests on five chlorides and bromides, the gap in r²SCAN with a U was up to 1.5 eV too narrow.", "r²SCAN+U+rVV10 can choose the wrong magnetic order, or give one to a crystal that really has none."], "caution": "The crystal's structure or ground state is in some doubt; see the notes after the results.", "structure": {"cell": {"a": 6.452, "b": 11.177, "c": 11.825, "beta": 79.53}, "sites": [["Hg", "2a", 0, 0, 0], ["Mn", "2d", 0, 0.5, 0.5], ["Mn", "4g", 0, 0.3333, 0], ["Mn", "4h", 0, 0.1667, 0.5], ["Cl", "4i", 0.2057, 0, 0.3816], ["Cl", "4i", 0.3905, 0, 0.8767], ["Cl", "8j", 0.2063, 0.3335, 0.3818], ["Cl", "8j", 0.1336, 0.1747, 0.1233]], "relaxed_in": "r²SCAN+U+rVV10 (U = 1.7 eV on Mn)", "starting_structure": "a calculated one from the Alexandria database"}, "values": {"mean_charges_e": {"Hg": 0.94, "Mn": 1.45, "Cl": -0.68}, "charges_of_unlike_sites_e": {"Cl1": -0.73, "Cl2": -0.64, "Cl3": -0.73, "Cl4": -0.64}, "mean_basin_volumes_Å3": {"Hg": 19.3, "Mn": 11.3, "Cl": 28.5}}, "ground_state": {"method": "r²SCAN+U+rVV10", "program": "our DFT code", "energy_above_hull_meV_per_atom": 9, "magnetic_order": "ferrimagnetic", "kind_of_order_is_decided_in_this_method": false}, "notes_on_the_results": {"notes": ["The remaining notes are on the crystal's structure and ground state.", "The magnetic order is undecided, since the lowest states are too close to rank with confidence."]}, "run_times": {"this_property": ["Our DFT code, r²SCAN+U+rVV10 single point with Bader charges (18 atoms, 96 k-points, spin-polarised): 59 s on 16 vCPUs (Intel Xeon)."]}}